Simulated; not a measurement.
{"reaction": "La(OEt)3 → La(OH)(OEt)2 + C2H4", "what": "Loss of an alkene from OEt in triethoxolanthanum, in the gas", "ligands": {"OEt": "ethoxo", "OH": "hydroxo"}, "about": "Each species is calculated as one uncharged molecule in vacuum, in its lowest form found, whatever its form in a real solid, liquid or vapour. Molecules are chosen to fill series, and some have never been made.", "series": ["Loss of an alkene from OEt in M(OEt)3, in the gas", "Loss of an alkene from X in LaX3, in the gas"], "method": {"program": "The DFT code, in Gaussian basis sets, with all electrons and scalar relativity (X2C).", "structures": "Shapes, conformers and spins were searched with the learned potential OrbMol-v2. The lowest few of each spin were then relaxed in PBE0-D3(BJ), which also gave the harmonic vibrations. That used x2c-TZVPPall on C and H, and the energies' basis on other atoms.", "energies": "Single points on those structures, each with a search for lower electronic states, in x2c-TZVPPall (quadruple zeta from K on) with added diffuse functions, and with no counterpoise correction. Open shells are unrestricted, and so is a singlet where that lowers it. Each species has the spin that is lowest in ωB97M-V, which is the main method. ωB97M(2) is a double hybrid.", "CCSD(T)": "On restricted Hartree–Fock orbitals, in x2c-TZVPPall, plus MP2's change on going to x2c-QZVPPall with added diffuse functions. Hf to Hg instead have cc-pwCVTZ-PP and cc-pwCVQZ-PP, with core potentials. The valence is correlated, with any shells just under it, and the rest is frozen. It isn't extrapolated to a complete basis.", "thermal_terms": "An ideal gas at 1 bar, of rigid rotors with PBE0-D3(BJ)'s unscaled harmonic vibrations. The entropy of modes under about 100 cm⁻¹ is damped by Grimme's formula. Only one conformer counts, so entropies and free energies of floppy molecules are rough. All the methods share these terms, and the spin–orbit shift.", "charges_and_bond_orders": "Intrinsic charges and spin populations come from the DFT code's own form of intrinsic atomic orbitals, and bond orders are Wiberg–Mayer indices in similar orbitals.", "spin_orbit_coupling": "Its shift is that of self-consistent two-component PBE0, in a triple-zeta basis with spin–orbit core potentials on heavy atoms. A light degenerate radical has its first-order lowering instead, and a free F, Cl or Br atom has its hydride's shift plus that lowering (an atom's from the DFT code's built-in PBE atom)."}, "check_against_measurements": "This kind of step is unchecked, as the check had no such case. On 16 measured enthalpies of reductive elimination (of H2, CH4, SiH4 or a halogen, mostly from groups 13 and 14), ωB97M-V is off by a mean of 11 kJ/mol (3.7%), and passes the marks that were set beforehand.", "check_of_the_search": "Of 139 random reactions that were searched again, with 2.5 times the effort and other random starts, 0 of 263 species and 2 of 32 saddles came out over 4 kJ/mol lower. The largest fall in a barrier was 41 kJ/mol (13%). The reaction enthalpies moved by a mean of 0.1 kJ/mol (0.04%). That leaves out 1 whose repeat hadn't ended.", "products_less_reactants": {"enthalpy_at_298_K_kJ_per_mol": {"ωB97M-V": 56.8, "PBE0-D3(BJ)": 72.9, "r²SCAN-D4": 66.3, "ωB97M(2)": 59.5, "CCSD(T)": 54.0}, "agreement": "The 5 values agree on its sign. They span 19 kJ/mol, or 33% of ωB97M-V's.", "its_parts_kJ_per_mol": {"ωB97M-V electronic energy": 69.5, "spin–orbit shift": 0.0, "PBE0-D3(BJ) zero-point energy": -15.9, "heating to 298 K": 3.2}, "PBE0-D3(BJ)_entropy_at_298_K_J_per_mol_K": 156, "ωB97M-V_Gibbs_energy_at_1_bar_kJ_per_mol": {"298 K": 10, "500 K": -24, "700 K": -59}, "D3(BJ)_dispersion's_part_of_PBE0's_value_kJ_per_mol": 7.6}, "barrier": {"path": "One step, in the reactant's spin, in which a hydrogen moves from the alkyl group's second carbon to the ligand's donor atom, whose bond to that group breaks. No other mechanism was searched, and one may be faster.", "search": "It's the lowest found in 48 tries with the learned potential OrbMol-v2, refined in PBE0-D3(BJ). It was followed downhill to both sides in PBE0-D3(BJ) too.", "check_against_measurements": "This kind of step is unchecked, as the check had no such case. A check on 9 measured activation energies (of β-hydride elimination from alkyls of B, Al and Ga, and of the decay of SiH4, Si2H6 and GeH4) missed its marks, as only 5 gave a saddle in PBE0. With ωB97M-V added for such saddles, 9 of the same cases give one, and ωB97M-V is off by a mean of 10 kJ/mol (6.3%), and most on Si2H6, whose saddle lies under its products. Its changes between like molecules are 83% off, and too few are clear for a verdict.", "from_the_separate_reactants_to_the_saddle_without_tunnelling": {"enthalpy_at_298_K_kJ_per_mol": {"ωB97M-V": 273.4, "PBE0-D3(BJ)": 270.9, "r²SCAN-D4": 264.7, "ωB97M(2)": 275.8, "CCSD(T)": 276.3}, "agreement": "The 5 values agree on its sign. They span 12 kJ/mol, or 4% of ωB97M-V's.", "its_parts_kJ_per_mol": {"ωB97M-V electronic energy": 292.7, "spin–orbit shift": 0.0, "PBE0-D3(BJ) zero-point energy": -19.9, "heating to 298 K": 0.6}, "PBE0-D3(BJ)_entropy_at_298_K_J_per_mol_K": 8, "ωB97M-V_Gibbs_energy_at_1_bar_kJ_per_mol": {"298 K": 271, "500 K": 270, "700 K": 268}, "D3(BJ)_dispersion's_part_of_PBE0's_value_kJ_per_mol": 0.7}, "saddle_in_PBE0-D3(BJ)": {"imaginary_wavenumber_cm⁻¹": 1258, "breaking": [{"bond": "C–H", "length_Å": 1.639, "order": 0.3}, {"bond": "O–C", "length_Å": 1.614, "order": 0.68}], "forming": [{"bond": "O–H", "length_Å": 1.101, "order": 0.51}], "moving_hydrogen's_intrinsic_charge_e": 0.34, "centre's_intrinsic_charge_e": 1.29, "atoms_Å": "La 0.000 0.000 0.000; C -1.293 0.963 3.876; C -1.050 1.922 2.729; O -0.685 1.251 1.561; H -1.590 1.504 4.777; H -0.387 0.396 4.101; H -2.084 0.255 3.623; H -1.958 2.510 2.543; H -0.263 2.637 3.006; C -1.971 -4.114 0.586; C -0.700 -3.690 0.043; O -0.878 -2.089 0.161; H -1.820 -2.483 0.575; H -2.684 -4.544 -0.111; H -1.954 -4.597 1.558; H -0.520 -3.839 -1.021; H 0.198 -3.881 0.629; C 3.955 -1.154 0.851; C 3.494 -0.129 -0.164; O 2.102 -0.067 -0.238; H 5.046 -1.199 0.890; H 3.579 -2.146 0.591; H 3.588 -0.899 1.847; H 3.900 -0.383 -1.152; H 3.896 0.858 0.099"}}, "rates": {"method": "Transition-state theory for this one path, with no tunnelling or recrossing. It's capped where the step or its reverse would outrun the collisions of hard spheres 5 Å across. It's the forward rate alone, in the high-pressure limit, so a small molecule at a reactor's pressure can be far slower, and a surface far faster. The rates aren't checked against measurements, and an error of 10 kJ/mol changes one 8-fold at 300 °C. The methods share their entropies, whose error can be tenfold too, and isn't in the spread.", "200 °C": {"log10_of_the_rate_per_s": {"ωB97M-V": -16.8, "PBE0-D3(BJ)": -16.5, "r²SCAN-D4": -15.8, "ωB97M(2)": -17.1, "CCSD(T)": -17.1}, "spread_across_methods_in_powers_of_ten": 1.3, "in_ωB97M-V": {"set_by": "the saddle", "ΔH_kJ_per_mol": 274, "log10_of_the_prefactor_of_exp(−ΔH/RT)_per_s": 13.5}}, "300 °C": {"log10_of_the_rate_per_s": {"ωB97M-V": -11.4, "PBE0-D3(BJ)": -11.2, "r²SCAN-D4": -10.6, "ωB97M(2)": -11.7, "CCSD(T)": -11.7}, "spread_across_methods_in_powers_of_ten": 1.1, "in_ωB97M-V": {"set_by": "the saddle", "ΔH_kJ_per_mol": 275, "log10_of_the_prefactor_of_exp(−ΔH/RT)_per_s": 13.6}}, "400 °C": {"log10_of_the_rate_per_s": {"ωB97M-V": -7.7, "PBE0-D3(BJ)": -7.5, "r²SCAN-D4": -7.0, "ωB97M(2)": -7.8, "CCSD(T)": -7.9}, "spread_across_methods_in_powers_of_ten": 0.9, "in_ωB97M-V": {"set_by": "the saddle", "ΔH_kJ_per_mol": 275, "log10_of_the_prefactor_of_exp(−ΔH/RT)_per_s": 13.7}}}, "species": [{"species": "La(OEt)3", "name": "triethoxolanthanum", "formula": "C6H15LaO3", "spin": "singlet", "starts_relaxed": {"by the learned potential": 56, "by DFT, until clearly higher": 3}, "in_PBE0-D3(BJ)": {"bonds_to_the_centre": [{"ligand": "OEt", "count": 3, "distances_Å": {"La–O": 2.143}, "bond_order": 1.0, "relaxed_force_constant_N_per_m": 229, "ligand's_intrinsic_charge_e": -0.41}], "angles_degrees": {"O–La–O": [111, 113]}, "centre's_charge_e": {"intrinsic": 1.24, "Bader": 2.15}, "dipole_moment_D": 2.75, "highest_filled_level_eV": -6.98, "orbital_gap_eV": 5.83, "zero_point_energy_kJ_per_mol": 544.5, "entropy_at_298_K_J_per_mol_K": 560, "strongest_harmonic_infrared_bands_[cm⁻¹,km/mol]": [[354, 222], [920, 146], [1165, 1052], [2974, 397], [3117, 242]], "atoms_Å": "La 0.000 0.000 0.000; C -1.637 0.452 3.796; C -1.375 1.582 2.819; O -0.866 1.114 1.613; H -2.048 0.832 4.735; H -0.711 -0.083 4.020; H -2.348 -0.261 3.373; H -2.310 2.132 2.641; H -0.674 2.298 3.271; C -2.149 -3.336 1.381; C -1.281 -3.270 0.140; O -0.801 -1.986 -0.090; H -3.006 -2.666 1.283; H -2.521 -4.350 1.547; H -1.580 -3.030 2.262; H -1.862 -3.611 -0.729; H -0.442 -3.973 0.245; C 3.835 -1.119 1.238; C 3.513 -0.062 0.200; O 2.145 0.051 -0.018; H 4.913 -1.200 1.396; H 3.460 -2.094 0.919; H 3.368 -0.870 2.194; H 4.022 -0.314 -0.742; H 3.924 0.904 0.527"}}, {"species": "La(OH)(OEt)2", "name": "diethoxo(hydroxo)lanthanum", "formula": "C4H11LaO3", "spin": "singlet", "starts_relaxed": {"by the learned potential": 40, "by DFT, until clearly higher": 3}, "in_PBE0-D3(BJ)": {"bonds_to_the_centre": [{"ligand": "OH", "count": 1, "distances_Å": {"La–O": 2.15}, "bond_order": 1.01, "relaxed_force_constant_N_per_m": 231, "ligand's_intrinsic_charge_e": -0.44}, {"ligand": "OEt", "count": 2, "distances_Å": {"La–O": 2.142}, "bond_order": 1.0, "relaxed_force_constant_N_per_m": 230, "ligand's_intrinsic_charge_e": -0.41}], "angles_degrees": {"O–La–O": [111, 115]}, "centre's_charge_e": {"intrinsic": 1.27, "Bader": 2.18}, "dipole_moment_D": 2.36, "highest_filled_level_eV": -7.04, "orbital_gap_eV": 5.9, "zero_point_energy_kJ_per_mol": 394.4, "entropy_at_298_K_J_per_mol_K": 496, "strongest_harmonic_infrared_bands_[cm⁻¹,km/mol]": [[357, 211], [532, 207], [1164, 475], [1193, 289], [2976, 256]], "atoms_Å": "La 0.000 0.000 0.000; O -1.695 1.201 -0.556; H -2.356 1.871 -0.712; C 3.734 1.859 -0.162; C 3.065 1.120 -1.305; O 1.848 0.568 -0.922; H 3.100 2.677 0.186; H 3.910 1.184 0.678; H 4.693 2.279 -0.474; H 2.918 1.809 -2.148; H 3.736 0.327 -1.665; C 1.986 0.175 3.697; C 0.556 -0.270 3.460; O 0.241 -0.303 2.107; H 2.221 0.193 4.765; H 2.147 1.178 3.295; H 2.685 -0.503 3.203; H -0.129 0.406 3.991; H 0.409 -1.267 3.900"}}, {"species": "C2H4", "name": "ethylene", "formula": "C2H4", "smiles": "C=C", "spin": "singlet"}], "run_times": ["search over shapes, conformers and spins, with the learned potential OrbMol-v2, 3 runs (6 to 25 atoms): 14 to 206 s each on 4 vCPUs (AMD EPYC).", "PBE0-D3(BJ) relaxations and vibrations, in the DFT code (25 atoms): 814 s on 16 vCPUs (AMD EPYC).", "single points in four functionals, with PBE0's charges and bond orders, in the DFT code, 2 runs (25 atoms): 167 to 298 s each on 16 vCPUs (AMD EPYC).", "PBE0-D3(BJ) relaxations and vibrations, in the DFT code (19 atoms): 837 s on 8 vCPUs (AMD EPYC).", "single points in four functionals, with PBE0's charges and bond orders, in the DFT code (19 atoms): 184 s on 8 vCPUs (AMD EPYC).", "PBE0-D3(BJ) relaxations and vibrations, in the DFT code (6 atoms): 10 s on 4 vCPUs (AMD EPYC).", "single points in four functionals, with PBE0's charges and bond orders, in the DFT code (6 atoms): 17 s on 4 vCPUs (AMD EPYC).", "PBE0 single points without and with spin–orbit coupling, in the DFT code, 3 runs (19 to 25 atoms): 12 to 42 s each on 8 vCPUs (AMD EPYC).", "CCSD(T) in a triple-zeta basis, and MP2 in a quadruple-zeta one, in the DFT code, 2 runs (25 atoms): 43 to 46 s each on one H200.", "CCSD(T) in a triple-zeta basis, and MP2 in a quadruple-zeta one, in the DFT code (19 atoms): 480 s on 32 vCPUs (AMD EPYC).", "PBE0 single points without and with spin–orbit coupling, in the DFT code (6 atoms): 3 s on 4 vCPUs (AMD EPYC).", "CCSD(T) in a triple-zeta basis, and MP2 in a quadruple-zeta one, in the DFT code (6 atoms): 5 s on 4 vCPUs (AMD EPYC).", "search for the saddle point, with the learned potential OrbMol-v2 (25 atoms): 694 s on 4 vCPUs (AMD EPYC).", "PBE0-D3(BJ) saddle search and vibrations, in the DFT code (25 atoms): 737 s on 16 vCPUs (AMD EPYC)."]}